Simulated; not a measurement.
{"formula": "C12H16Cl4CuN2", "space_group": "C2/c", "property": "electric field gradients and quadrupole couplings", "method": {"name": "r²SCAN+rVV10", "program": "dft", "known_error": "In our tests on 74 crystals, none a known magnet or with a U, 83 quadrupole couplings lay typically 10% from the measured ones, but small ones can be far off, and in four salts with nearly degenerate d orbitals Fe's Mössbauer splittings were mostly 1.6 to 3 times too large."}, "notes": ["The gradients are for atoms at rest. Vzz is the tensor's principal value of largest size. A coupling is the size of eQVzz/h, for the isotope's tabulated quadrupole moment Q (Stone, IAEA, INDC(NDS)-0833, 2021). A site's number counts its element's sites in the structure's order.", "The gradients are those of the magnetic state, whose order, uneven filling of the orbitals or slight distortion can give a site a gradient or an asymmetry that the structure's symmetry forbids. Where it makes a site's atoms differ, the largest is given. An NQR line leaves out the hyperfine field of that order, which would split it.", "Our tests had no ²H, and no ¹⁴N in a molecule. Where water or a CH₃, NH₃ or NH₄ group turns, a measured coupling is an average, and can be far smaller.", "The remaining notes are on the crystal's structure and ground state.", "r²SCAN binds monovalent Cu in halides too weakly against divalent Cu and the metal, by 0.3 to 0.5 eV for each Cu atom in our tests against measurement. So it makes the real CuCl, CuBr and CuI unstable, and halides with less Cu too stable.", "Without a U, the gap in r²SCAN+rVV10 of a compound with moments on an open d shell can be several times too narrow.", "r²SCAN+rVV10 can choose the wrong magnetic order, or give one to a crystal that really has none."], "caution": "Some of these results are doubtful; see the notes after them.", "values": {"sites": {"N": {"Vzz_1e21_V_per_m2": 1.9, "asymmetry": 0.88, "isotope": "14N", "quadrupole_coupling_size_MHz": 0.939, "highest_NQR_line_MHz": 0.912}, "H1": {"Vzz_1e21_V_per_m2": 2.61, "asymmetry": 0.04, "isotope": "2H", "quadrupole_coupling_size_MHz": 0.18, "highest_NQR_line_MHz": 0.137}, "H2": {"Vzz_1e21_V_per_m2": 2.75, "asymmetry": 0.07, "isotope": "2H", "quadrupole_coupling_size_MHz": 0.19, "highest_NQR_line_MHz": 0.146}, "H3": {"Vzz_1e21_V_per_m2": 2.75, "asymmetry": 0.05, "isotope": "2H", "quadrupole_coupling_size_MHz": 0.19, "highest_NQR_line_MHz": 0.145}, "H4": {"Vzz_1e21_V_per_m2": 2.81, "asymmetry": 0.06, "isotope": "2H", "quadrupole_coupling_size_MHz": 0.194, "highest_NQR_line_MHz": 0.149}, "H5": {"Vzz_1e21_V_per_m2": 2.78, "asymmetry": 0.04, "isotope": "2H", "quadrupole_coupling_size_MHz": 0.192, "highest_NQR_line_MHz": 0.146}, "H6": {"Vzz_1e21_V_per_m2": 2.99, "asymmetry": 0.15, "isotope": "2H", "quadrupole_coupling_size_MHz": 0.207, "highest_NQR_line_MHz": 0.163}, "H7": {"Vzz_1e21_V_per_m2": 2.79, "asymmetry": 0.06, "isotope": "2H", "quadrupole_coupling_size_MHz": 0.193, "highest_NQR_line_MHz": 0.148}, "H8": {"Vzz_1e21_V_per_m2": 2.68, "asymmetry": 0.07, "isotope": "2H", "quadrupole_coupling_size_MHz": 0.185, "highest_NQR_line_MHz": 0.142}, "Cu": {"Vzz_1e21_V_per_m2": -15.0, "asymmetry": 0.18, "Vzz_axis": "along b", "isotope": "63Cu", "quadrupole_coupling_size_MHz": 79.8, "highest_NQR_line_MHz": 40.1}, "C1": {"Vzz_1e21_V_per_m2": 1.35, "asymmetry": 0.04}, "C2": {"Vzz_1e21_V_per_m2": -3.45, "asymmetry": 0.84}, "C3": {"Vzz_1e21_V_per_m2": 2.95, "asymmetry": 0.1}, "C4": {"Vzz_1e21_V_per_m2": 4.47, "asymmetry": 0.08}, "C5": {"Vzz_1e21_V_per_m2": 2.79, "asymmetry": 0.22}, "C6": {"Vzz_1e21_V_per_m2": -3.71, "asymmetry": 0.75}, "Cl1": {"Vzz_1e21_V_per_m2": 11.9, "asymmetry": 0.46, "isotope": "35Cl", "quadrupole_coupling_size_MHz": 23.5, "highest_NQR_line_MHz": 12.1}, "Cl2": {"Vzz_1e21_V_per_m2": 12.2, "asymmetry": 0.29, "isotope": "35Cl", "quadrupole_coupling_size_MHz": 24.1, "highest_NQR_line_MHz": 12.2}}}, "structure": {"cell": {"a": 17.907, "b": 8.324, "c": 12.635, "beta": 124.93}, "sites": [["N", "8f", 0.1821, 0.0189, 0.0451], ["H", "8f", 0.0296, 0.2362, 0.9803], ["H", "8f", 0.0306, 0.1344, 0.8581], ["H", "8f", 0.064, 0.3413, 0.8938], ["H", "8f", 0.1004, 0.491, 0.7049], ["H", "8f", 0.1318, 0.1938, 0.7201], ["H", "8f", 0.1332, 0.0629, 0.4839], ["H", "8f", 0.2154, 0.4091, 0.1087], ["H", "8f", 0.2278, 0.3292, 0.3684], ["Cu", "4e", 0, 0.2289, 0.25], ["C", "8f", 0.0658, 0.2244, 0.9341], ["C", "8f", 0.161, 0.1761, 0.0332], ["C", "8f", 0.1665, 0.4413, 0.7782], ["C", "8f", 0.1845, 0.2773, 0.7869], ["C", "8f", 0.2299, 0.2815, 0.118], ["C", "8f", 0.2354, 0.4579, 0.366], ["Cl", "8f", 0.0849, 0.325, 0.452], ["Cl", "8f", 0.1109, 0.1112, 0.2457]], "relaxed_in": "r²SCAN+rVV10", "starting_structure": "a measured one from the Crystallography Open Database"}, "ground_state": {"method": "r²SCAN+rVV10", "program": "dft", "energy_above_hull_meV_per_atom": 139, "magnetic_order": "antiferromagnetic", "kind_of_order_is_decided_in_this_method": false}, "notes_on_the_results": {"notes": ["By Löwdin's projections, Cu's d orbitals hold 9.41 electrons, and dxy + dx²−y² − (dxz + dyz)/2 − dz² is −0.53, with z along the axis of Vzz. These counts move charge from anions to cations, so they compare only between sites with like neighbours, and to about 0.03 electron. A positive imbalance makes Vzz more positive, but uneven p orbitals, which aren't counted, often outweigh it.", "Where the asymmetry is near 1, Vzz's sign and axis say little.", "The remaining notes are on the crystal's structure and ground state.", "The magnetic order is undecided, since the lowest states are too close to rank with confidence. The spins lie 7.4 Å or more apart and hardly couple, so they would be paramagnetic at all but the lowest temperatures.", "The gap depends on the order: in r²SCAN+rVV10 and on the same k-points, another state, with a net moment of 1.0 μB per formula unit, has a gap that is 0.05 eV narrower."]}, "run_times": {"this_property": ["r²SCAN+rVV10 single point with electric field gradients (70 atoms, 60 k-points, spin-polarised): 2.1 min on 16 vCPUs (Intel Xeon).", "r²SCAN+rVV10 single point (70 atoms, 60 k-points, spin-polarised): 6.4 min on 16 vCPUs (Intel Xeon).", "Together these used 2.3 vCPU-hours."]}}